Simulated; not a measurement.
{"formula": "Rb5AgPoO2", "space_group": "P4/mmm", "property": "spin–orbit splittings at the band edges", "method": {"name": "r²SCAN with spin–orbit coupling", "program": "dft", "known_error": "In our tests on 11 semiconductors with no atom heavier than tellurium, r²SCAN's split-off energies were typically 5% under the measured ones (in Carrier and Wei, arXiv:cond-mat/0403409), while its gaps are usually too narrow, and its spin splittings have had only one test against measurement (Sakano et al., arXiv:1205.3005)."}, "notes": ["The bands, and so the gap, were made self-consistent with spin–orbit coupling, with no atom moved.", "The crystal has an inversion, which with time reversal keeps every level twofold, so no band's spins are split.", "The remaining notes are on the crystal's structure and ground state.", "Nearly all the compounds of Po from which the hull is built are copies of like elements' compounds, so a missing competing phase is likelier than usual.", "r²SCAN+rVV10 puts Cu's and Ag's filled d levels too high, so such a compound's gap is typically 0.6 to 1.1 eV too narrow, and can close."], "values": {"r²SCAN_gap_without_the_coupling_eV": 1.44, "r²SCAN_gap_with_the_coupling_eV": 1.37, "valence_top_at": "Z", "conduction_bottom_at": "Γ", "valence_spin_splitting_meV": 0, "valence_spin_splitting_coefficient_α_eV_Å": 0, "conduction_spin_splitting_meV": 0, "conduction_spin_splitting_coefficient_α_eV_Å": 0}, "structure": {"cell": {"a": 5.646, "c": 9.576}, "sites": [["Rb", "1a", 0, 0, 0], ["Rb", "4i", 0, 0.5, 0.2647], ["Ag", "1b", 0, 0, 0.5], ["Po", "1c", 0.5, 0.5, 0], ["O", "2g", 0, 0, 0.2905]], "relaxed_in": "r²SCAN+rVV10", "starting_structure": "a guess, made by putting other elements into another crystal's structure, with its cell estimated from like compounds, by learned potentials and a fit to DFT's volumes"}, "ground_state": {"method": "r²SCAN+rVV10", "program": "dft", "energy_above_hull_meV_per_atom": 0, "magnetic_order": "none"}, "notes_on_the_results": {"notes": ["Without the coupling, neither edge is a threefold level that lies clear of the other bands, so no split-off energy is given."]}, "run_times": {"this_property": ["r²SCAN single point, 2 runs (9 atoms): 9 s (36 k-points) and 27 s (128 k-points) on 4 vCPUs (Intel Xeon).", "r²SCAN single point with band energies, 2 runs (9 atoms, 36 k-points): 23 s (bands at 25 k-points) and 26 s (bands at 43 k-points) on 4 vCPUs (Intel Xeon).", "r²SCAN+SOC single point with band energies (9 atoms, 36 k-points, with a search for the band edges over many further k-points): 4.3 min on 16 vCPUs (Intel Xeon).", "Together these used 74 vCPU-minutes."]}}